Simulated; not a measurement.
{"formula": "Mg2InNbO6", "space_group": "R3", "property": "Bader charges", "method": {"name": "r²SCAN, with Bader's analysis of the density", "program": "our DFT code", "known_error": "In our tests on over 100 crystals, our DFT code's and VASP's mean charges of an element differed by 0.01 e in the median, and by about 0.3 e at most, in perchlorates, where our DFT code's match a calculation with all the electrons."}, "notes": ["Sites are numbered by element in the order of the structure's list, and are given only where an element's atoms differ by 0.05 e or more.", "A Bader charge is not an oxidation state: in a salt it's usually smaller, and in an alloy it also counts how the atoms share the space.", "Our own script averages the atoms' charges, and gives any maximum of the density on a bond between two like atoms of a non-metal or metalloid to those atoms.", "The remaining notes are on the crystal's structure and ground state.", "In a wide-gap oxide of Ti, V, Nb, Ta, Mo or W, the gap in r²SCAN is typically 0 to 15% below the measured edge of absorption, by our tests."], "values": {"mean_charges_e": {"Mg": 1.76, "In": 1.97, "Nb": 2.87, "O": -1.39}, "charges_of_unlike_sites_e": {"O1": -1.42, "O2": -1.37}, "mean_basin_volumes_Å3": {"Mg": 4.7, "In": 11.8, "Nb": 9.1, "O": 13.6}}, "structure": {"cell": {"a": 5.243, "c": 14.12}, "sites": [["Mg", "3a", 0, 0, 0], ["Mg", "3a", 0, 0, 0.4976], ["In", "3a", 0, 0, 0.7128], ["Nb", "3a", 0, 0, 0.207], ["O", "9b", 0.01, 0.7148, 0.1064], ["O", "9b", 0.0275, 0.3426, 0.2678]], "relaxed_in": "r²SCAN", "starting_structure": "a calculated one from the Alexandria database"}, "ground_state": {"method": "r²SCAN", "program": "our DFT code", "energy_above_hull_meV_per_atom": 26, "magnetic_order": "none"}, "run_times": {"this_property": ["Our DFT code, r²SCAN single point with Bader charges (10 atoms, 7×7×7 k-mesh): 17 s on 4 vCPUs (AMD EPYC)."]}}